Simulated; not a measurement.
{"formula": "MgCd7Te8", "space_group": "F-43m", "property": "point defect", "of": {"defect": "Al on Mg's site"}, "method": {"name": "HSE06 supercell at one k-point, with the atoms held where r²SCAN+rVV10 left them after a search in PBEsol, and corrected for its size", "program": "VASP 6.6.1, with our DFT code for the band gap and the permittivities, and pydefect 0.10.1 for the correction", "known_error": "Twenty donors' levels were 0.13 eV from measured ones on average, but the eight deeper than 0.1 eV were 0.3 off and the worst 1.2."}, "notes": ["Charges from +1 to −1 were calculated, in a supercell of 64 atoms whose images lie 13.0 Å apart. There, at one mean-value k-point, away from Γ, VASP relaxed seven defect structures with PBEsol, and then, with r²SCAN+rVV10, the best at each charge that the defect held. A relaxation stops, often at its first step in the second functional, once it is predicted to gain under 4 meV more in the first or 8 meV in the second, and that gain is counted. One that runs out of steps may have up to 50 meV left. The size correction (after Kumagai and Oba) uses a static permittivity of 9.9.", "A DX centre isn't ruled out, since the search has missed that deep state of charge −1 in other such donors. Only the nearest neighbours are listed, so longer bonds may be left out.", "A shallow level's depth isn't the hybrid's own, since the model takes its mass and permittivity from the study in r²SCAN.", "The remaining notes are on the crystal's structure and ground state.", "The gap in r²SCAN+rVV10 is typically 20 to 30% too narrow, by our tests.", "With spin–orbit coupling a gap in r²SCAN+rVV10 is usually too narrow, so it needn't be nearer the real one than the gap without."], "caution": "Some of these results are doubtful; see the notes after them.", "values": {"host_band_gap_eV": 1.76, "stable_charges": [1, 0], "transition_levels": [{"charges": "+1/0", "above_valence_band_eV": 1.74, "below_conduction_band_eV": 0.02, "kind": "shallow donor"}]}, "structure": {"cell": {"a": 13.013}, "sites": [["Mg", "4a", 0, 0, 0], ["Cd", "4b", 0.5, 0.5, 0.5], ["Cd", "24g", 0.0007, 0.25, 0.25], ["Te", "16e", 0.1236, 0.1236, 0.1236], ["Te", "16e", 0.625, 0.625, 0.625]], "relaxed_in": "r²SCAN+rVV10", "starting_structure": "an ordered model of a disordered alloy, made by putting other elements into a structure from the Materials Project or the Crystallography Open Database and relaxing it with the learned potential PET-OMat"}, "ground_state": {"method": "r²SCAN+rVV10", "program": "our DFT code", "energy_above_hull_meV_per_atom": 1, "magnetic_order": "none"}, "notes_on_the_results": {"notes": ["VASP then ran HSE06 on two of the defect's structures and on the perfect cell, with the atoms held. Those are the states that were stable in r²SCAN or might become so, and the hybrid hasn't tested any other charge. The valence-band top is the perfect cell's highest level, moved by r²SCAN's step from its k-point to the true top, and the gap of 1.8 eV is HSE06's by our DFT code. These values leave out spin–orbit coupling, which narrows the ground state's gap by 0.26 eV.", "As the Fermi level rises through the gap, the defect's charge goes from +1 to 0. (+1/0) is shallow: no deeper state of its electron was found, and a hydrogen-like model with a calculated band mass of 0.12 free-electron masses binds it by roughly 0.017 eV. No negative state was found to be stable in the gap.", "Counting from the valence-band top, the study from r²SCAN+rVV10's energies, in the same gap, has (+1/0) shallow, about 0.017 eV from the conduction-band bottom by a hydrogen-like model.", "At a charge of +1, it has 4 Te at 2.66 Å, where Mg had 4 Te at 2.79 Å.", "In HSE06 some of the charge is in a band at a charge of 0, so that state is left out.", "These further numbers aren't settled. A state at a charge of 0 isn't counted, since some of the charge is in a band. If it is counted, then by HSE06's own states, at +1 and 0, (+1/0) lies 0.43 eV inside the conduction band. The energy of so spread an electron depends on the cell. At its one k-point, the perfect crystal's lowest empty level lies 0.69 eV above the conduction-band bottom, and the electron gains up to 0.06 eV by exchange with itself.", "The remaining notes are on the crystal's structure and ground state.", "The ground state's band edges weren't searched for again with spin–orbit coupling, so its gap with that may be too wide."]}, "run_times": {"this_property": ["Our DFT code, r²SCAN single point, 2 runs (16 atoms): 9 s (16 k-points) and 15 s (4×4×4 k-mesh) on 4 vCPUs (AMD EPYC).", "Our DFT code, r²SCAN single point with band energies, 3 runs (16 atoms): from 10 s (16 k-points, bands at 2 k-points) to 31 s (16 k-points, bands at 22 k-points) on 4 vCPUs, summing to 62 s.", "Our DFT code, HSE06 single point (16 atoms, 3×3×3 k-mesh): 90 s on 16 vCPUs (AMD EPYC).", "Our DFT code, r²SCAN DFPT Γ-point phonons, permittivity and Born charges with their ground state (16 atoms, 4×4×4 k-mesh, 4×4×4 k-mesh for the density and further k-points of its own for the field's response): 2.1 min on 16 vCPUs (AMD EPYC).", "pydefect, finite-size charge corrections, 7 runs: 2 to 3 s each on 4 vCPUs (AMD EPYC), summing to 17 s.", "Its runs, timed or not, include those on the perfect crystal, and the semilocal search for the defect's structures."]}}